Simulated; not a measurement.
{"formula": "NbCoB", "space_group": "P2_1/m", "property": "orbital make-up of the electronic states", "method": {"name": "r²SCAN, with Löwdin's projections of the states", "program": "our DFT code", "known_error": "In our tests on 61 crystals, our DFT code and VASP agreed within 0.05 eV on a centre and 1 point on a share nine times in ten, but another choice of orbitals often changes a share by 10 to 60% of itself, and typically moves a centre by 0.1 eV, or by 0.3 for an early metal's d and 0.7 for a metal's p."}, "notes": ["Our DFT code projects the states on free atoms' orbitals, made orthogonal by Löwdin's method, and our own script averages over energy, so counts and shares are approximate.", "A shell's centre is the mean energy of the middle 80% of its filled states, over all its element's atoms, and its marks are the means around their 10% and 90% points. Its count includes its share of the bonds, so a formally empty shell has one too.", "Energies are from the Fermi level, and states are counted down to −12 eV, or −17 for Nb 4d and B 2p. A shell may have gaps between its marks, so its centre is a mean and needn't be a level. Weight in a distant band can pull a mark far out, and the centre too.", "Densities of states are of both spins, and are converged to about 5%, except beside narrow peaks and in dips. Those at the Fermi level are averaged over about 0.1 eV, so beside a steep edge they take in its tail.", "The rest of the states lies in shells that aren't named, such as most elements' outer s, or in no orbital, as between the atoms. Most metals' empty p shells aren't projected on, so their neighbours' counts and shares take in part of that weight.", "The remaining notes are on the crystal's structure and ground state.", "r²SCAN puts the magnetic metals Cr, Fe and Co too low in energy beside many of their compounds, so one that has been made can seem unstable, most of all where that element is among its competing phases.", "r²SCAN can give a metal moments that are too large, or that the real one lacks, and can choose the wrong order."], "caution": "The crystal's structure or ground state is in some doubt; see the notes after the results.", "structure": {"cell": {"a": 5.936, "b": 3.245, "c": 10.21, "beta": 90.63}, "sites": [["Nb", "2e", 0.0317, 0.25, 0.1197], ["Nb", "2e", 0.1547, 0.25, 0.4183], ["Nb", "2e", 0.5312, 0.25, 0.21], ["Co", "2e", 0.1406, 0.25, 0.701], ["Co", "2e", 0.501, 0.25, 0.59], ["Co", "2e", 0.6442, 0.25, 0.9605], ["B", "2e", 0.2658, 0.25, 0.9218], ["B", "2e", 0.7338, 0.25, 0.4189], ["B", "2e", 0.7629, 0.25, 0.7512]], "relaxed_in": "r²SCAN", "starting_structure": "a calculated one from the Alexandria database"}, "values": {"filled_shells": {"Nb 4d": {"electrons_per_atom": 4.1, "centre_eV": -3.05, "lower_mark_eV": -6.8, "upper_mark_eV": -0.8}, "Co 3d": {"electrons_per_atom": 7.8, "centre_eV": -2.35, "lower_mark_eV": -4.4, "upper_mark_eV": -0.6}, "B 2p": {"electrons_per_atom": 2.7, "centre_eV": -3.59, "lower_mark_eV": -5.8, "upper_mark_eV": -1.3}}, "states_at_the_fermi_level_per_eV_per_atom": 0.41, "mean_states_per_eV_per_atom_in_ranges_from_the_fermi_level": {"−1.5 to 0 eV": 0.81, "−0.3 to 0 eV": 0.56, "0 to 0.3 eV": 0.4, "0 to 1.5 eV": 0.52}, "shares_at_the_fermi_level_percent": {"Co 3d": 55, "Nb 4d": 30, "B 2p": 11, "the rest": 4}, "states_at_the_fermi_level_per_eV_per_atom_of_its_element": {"Nb 4d": 0.37, "Co 3d": 0.68, "B 2p": 0.14}}, "ground_state": {"method": "r²SCAN", "program": "our DFT code", "energy_above_hull_meV_per_atom": 30, "magnetic_order": "antiferromagnetic"}, "notes_on_the_results": {"notes": ["Within 1.5 eV of the Fermi level the density of states, per eV and atom and averaged over about 0.1 eV, is highest (1.07) at −1.05 eV. Within 1.5 eV of the Fermi level it is lowest (0.39) at +0.25 eV.", "The remaining notes are on the crystal's structure and ground state.", "Another structure of this formula, one built by analogy with a form of NbFeB, in space group P-62m, lies 21 meV per atom below the crystal.", "In its magnetic order, a distortion shifts atoms by up to 0.01 Å, which is averaged out in the structure that is given."]}, "run_times": {"this_property": ["Our DFT code, r²SCAN single point with density of states (36 atoms, 144 k-points, 770-point k-mesh for the density of states, spin-polarised): 6.8 min on 16 vCPUs (AMD EPYC)."]}}